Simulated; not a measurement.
{"formula": "RbTlHg2Cl6", "space_group": "C2/c", "property": "Bader charges", "method": {"name": "r²SCAN+rVV10, with Bader's analysis of the density", "program": "our DFT code", "known_error": "In our tests on over 100 crystals, our DFT code's and VASP's mean charges of an element differed by 0.01 e in the median, and by about 0.3 e at most, in perchlorates, where our DFT code's match a calculation with all the electrons."}, "notes": ["Sites are numbered by element in the order of the structure's list, and are given only where an element's atoms differ by 0.05 e or more.", "A Bader charge is not an oxidation state: in a salt it's usually smaller, and in an alloy it also counts how the atoms share the space.", "Our own script averages the atoms' charges, and gives any maximum of the density on a bond between two like atoms of a non-metal or metalloid to those atoms.", "The values leave out spin–orbit coupling.", "The remaining notes are on the crystal's structure and ground state.", "Without spin–orbit coupling, the gap in r²SCAN+rVV10 of a halide of Tl or Pb is typically about 10% too narrow."], "caution": "The crystal's structure or ground state is in some doubt; see the notes after the results.", "structure": {"cell": {"a": 14.587, "b": 11.309, "c": 7.3, "beta": 102.74}, "sites": [["Rb", "4e", 0, 0.181, 0.25], ["Tl", "4e", 0, 0.5327, 0.25], ["Hg", "8f", 0.2461, 0.3938, 0.2063], ["Cl", "8f", 0.1189, 0.028, 0.6005], ["Cl", "8f", 0.1305, 0.286, -0.0055], ["Cl", "8f", 0.1561, 0.3843, 0.5241]], "relaxed_in": "r²SCAN+rVV10", "starting_structure": "a calculated one from the Alexandria database"}, "values": {"mean_charges_e": {"Rb": 0.87, "Tl": 0.72, "Hg": 0.91, "Cl": -0.57}, "charges_of_unlike_sites_e": {"Cl1": -0.5, "Cl2": -0.51, "Cl3": -0.68}, "mean_basin_volumes_Å3": {"Rb": 26.5, "Tl": 29.2, "Hg": 23.4, "Cl": 31.3}}, "ground_state": {"method": "r²SCAN+rVV10", "program": "our DFT code", "energy_above_hull_meV_per_atom": 57, "magnetic_order": "none"}, "notes_on_the_results": {"notes": ["The remaining notes are on the crystal's structure and ground state.", "The crystal's relaxation moved far from the starting structure."]}, "run_times": {"this_property": ["Our DFT code, r²SCAN+rVV10 single point with Bader charges (20 atoms, 64 k-points): 21 s on 16 vCPUs (Intel Xeon)."]}}